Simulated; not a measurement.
{"formula": "Ni6SiSe2", "space_group": "I4mm", "property": "band gap", "method": {"name": "HSE06, without phonons or spin–orbit coupling", "program": "dft", "known_error": "In our tests HSE06 left no gap in two magnets that are measured to have one of about 1 eV or more."}, "notes": ["The calculation keeps the crystal's symmetry, so it could miss a gap that needs orbitals or charges to order, or atoms to pair."], "caution": "Some of these results are doubtful; see the notes after them.", "values": {"band_gap_eV": 0.0, "sizes_of_the_largest_moments_within_atomic_spheres_μB": {"Ni": 0.97, "Se": 0.13}}, "structure": {"cell": {"a": 3.551, "c": 18.23}, "sites": [["Ni", "2a", 0, 0, 0], ["Ni", "2a", 0, 0, 0.299], ["Ni", "4b", 0, 0.5, 0.0915], ["Ni", "4b", 0, 0.5, 0.4082], ["Si", "2a", 0, 0, 0.4984], ["Se", "2a", 0, 0, 0.1733], ["Se", "2a", 0, 0, 0.8175]], "relaxed_in": "r²SCAN", "starting_structure": "a calculated one from the Materials Project"}, "ground_state": {"method": "r²SCAN", "program": "dft", "energy_above_hull_meV_per_atom": 52, "band_gap_eV": 0.0, "magnetic_order": "ferrimagnetic"}, "notes_on_the_results": {"notes": ["Neither spin has a gap at the Fermi level in HSE06.", "HSE06's run for the gap ends with other moments than the ground state's: the moment on one Ni goes from 0.08 to 0.60 μB.", "The remaining notes are on the crystal's structure and ground state.", "DFT often gives a metal weak moments that the real one lacks, so this one's may not be real."]}, "run_times": {"this_property": ["HSE06 single point with band energies, 2 runs (18 atoms, 80 k-points, bands at 10 k-points, spin-polarised): 6.2 to 10 min each on 16 vCPUs (AMD EPYC).", "PBEsol+U single point, 2 runs (18 atoms, 15 k-points, spin-polarised): 19 to 21 s each on 4 vCPUs (AMD EPYC).", "PBEsol+U search for the lowest filling of the orbitals (18 atoms, 15 k-points, spin-polarised, light settings): 2.5 min on 4 vCPUs (AMD EPYC).", "Together these used 4.7 vCPU-hours."]}}